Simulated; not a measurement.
{"formula": "Pd7Cu", "space_group": "Fm-3m", "property": "optical response and colour of a metal", "method": {"name": "r²SCAN", "program": "dft", "known_error": "In our tests on 21 metals, its reflectance near 633 nm missed the measured one by 4 percentage points in the median, but by 19 to 28 in copper, TiN and AuAl₂, and in an earlier test by 38 in VN."}, "notes": ["The spectrum is that of independent particles, without local fields or spin–orbit coupling. The free electrons' damping isn't calculated, but taken as 0.1 eV. The transitions between bands are smeared by 0.1 eV, and their lifetimes, which would smooth peaks and dips, are left out.", "A reflectance is a flat surface's at normal incidence, and the colour is that of its mirror reflection in daylight. They and ε are means over polarisations. The film is free-standing and has that mean ε, and the sunlight is AM1.5G. The sphere is far smaller than the wavelength, and a value for a range is a mean over photon energy.", "These are the figures of the magnetic order that is given, and can change much with that order. The plasma energy and colour can be far off if the moments are false.", "The lowest plasmon is taken as the first energy at which ε₁ rises through zero with an ε₂ under 2, or under 5 if that zero is sharp. The strongest peak of energy loss can lie far higher."], "caution": "The crystal's structure or ground state is in some doubt; see the notes after the results.", "structure": {"cell": {"a": 7.752}, "sites": [["Pd", "4a", 0, 0, 0], ["Pd", "24d", 0, 0.25, 0.25], ["Cu", "4b", 0.5, 0.5, 0.5]], "relaxed_in": "r²SCAN", "starting_structure": "a calculated one from the Alexandria database"}, "values": {"unscreened_plasma_energy_of_free_electrons_eV": 6.53, "lowest_plasmon_eV": 7.82, "interband_onset_eV": null, "reflectance_percent": {"450 nm": 67, "550 nm": 70, "633 nm": 72, "650 nm": 73}, "permittivity_at_633_nm": {"ε1": -16, "ε2": 18}, "interband_ε2": {"0.5 eV": 70, "0.75 eV": 49, "1 eV": 36, "1.25 eV": 31, "1.5 eV": 26, "2 eV": 17, "3 eV": 9.1, "5 eV": 5.4}, "plasmonic_quality_−ε1/ε2_at_633_nm": 0.87, "colour_CIELAB": {"L*": 87, "a*": 1, "b*": 3, "C*": 3}, "sunlight_absorbed_by_an_opaque_piece_percent": 25, "daylight_through_a_10_nm_film_percent": 24, "absorption_of_a_small_sphere_in_water_um2_per_um3": {"400 to 700 nm": 16, "700 to 1350 nm": 3.0}, "mean_interband_ε2_from_800_to_2500_nm": 40}, "ground_state": {"method": "r²SCAN", "program": "dft", "energy_above_hull_meV_per_atom": 0, "magnetic_order": "ferromagnetic", "kind_of_order_is_decided_in_this_method": false}, "notes_on_the_results": {"notes": ["With the transitions between bands, the lowest plasmon lies at 7.82 eV, where the mean ε₁ rises through zero and ε₂, with the free electrons' part, is 1.7.", "The mean ε₂ of the transitions between bands is already over 1 at 0.3 eV, the lowest energy that is looked at, so no onset is given. A clear window, in which it stays under 1 just above the plasmon, is looked for only where the plasmon lies under 5 eV.", "The absorption of a small sphere of it in water has no strong, clear peak between 0.5 and 5 eV, but rises to 95 μm² per μm³ by 5 eV. The sphere's plasmon needs ε₁ near −3.5 and a small ε₂.", "The remaining notes are on the crystal's structure and ground state.", "The magnetic order is undecided, since the lowest states are too close to rank with confidence. DFT often gives a metal weak moments that the real one lacks, so this one's may not be real."]}, "run_times": {"this_property": ["r²SCAN single point with independent-particle optics (8 atoms, 9×9×9 k-mesh, 72 empty bands, spin-polarised): 17 min on 4 vCPUs (AMD EPYC)."]}}